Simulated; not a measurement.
{"formula": "Li2ZnSnSe4", "space_group": "Pc", "property": "point defect", "of": {"defect": "Zn on Sn's site"}, "method": {"name": "HSE06 supercell at one k-point, with the atoms held where r²SCAN left them after a search in PBEsol, and corrected for its size", "program": "VASP 6.6.1, with our DFT code for the band gap and the permittivities, and pydefect 0.10.1 for the correction", "known_error": "This sort of defect wasn't checked systematically, but donors' levels deeper than 0.1 eV were 0.3 eV from measured ones on average, and anion vacancies' 0.5 eV; it binds localised holes less deeply than our study in r²SCAN, by up to 2 eV in the widest gaps."}, "notes": ["Charges from +2 to −2 were calculated, in a supercell of 48 atoms whose images lie 9.8 Å apart. There, at one mean-value k-point, away from Γ, VASP relaxed 20 defect structures with PBEsol, and then, with r²SCAN, the best at each charge that the defect held. A relaxation stops, often at its first step in the second functional, once it is predicted to gain under 4 meV more in the first or 8 meV in the second, and that gain is counted. One that runs out of steps may have up to 50 meV left. The size correction (after Kumagai and Oba) uses a static permittivity of 7.5 to 8.3 by axis.", "This Zn has no valence electron left to give once the defect's charge is −2, so at 0 and +2 the further holes are on the host's atoms. Only the nearest neighbours are listed, so longer bonds may be left out.", "The remaining notes are on the crystal's structure and ground state.", "The gap in r²SCAN is typically 20 to 30% too narrow, by our tests."], "caution": "Some of these results are doubtful; see the notes after them.", "structure": {"cell": {"a": 6.732, "b": 7.068, "c": 10.738, "beta": 128.78}, "sites": [["Li", "2a", 0, 0.1598, 0], ["Li", "2a", 0.2534, 0.335, 0.755], ["Zn", "2a", 0.7475, 0.3249, 0.2509], ["Sn", "2a", 0.4995, 0.1729, 0.5028], ["Se", "2a", 0.1166, 0.1822, 0.4982], ["Se", "2a", 0.382, 0.3277, 0.2515], ["Se", "2a", 0.6275, 0.1673, 0.0086], ["Se", "2a", 0.8689, 0.3455, 0.7507]], "relaxed_in": "r²SCAN", "starting_structure": "a measured one from the Crystallography Open Database"}, "values": {"host_band_gap_eV": 2.57, "stable_charges": null, "transition_levels": [{"charges": "+2/0", "above_valence_band_eV": null, "below_conduction_band_eV": null}, {"charges": "0/-2", "above_valence_band_eV": 1.29, "below_conduction_band_eV": 1.28}]}, "ground_state": {"method": "r²SCAN", "program": "our DFT code", "energy_above_hull_meV_per_atom": 0, "magnetic_order": "none"}, "notes_on_the_results": {"notes": ["VASP then ran HSE06 on five of the defect's structures and on the perfect cell, with the atoms held. Those are the states that were stable in r²SCAN or might become so, and the hybrid hasn't tested any other charge. The valence-band top is the perfect cell's highest level, moved by r²SCAN's step from its k-point to the true top, and the gap of 2.6 eV is HSE06's by our DFT code. These values leave out spin–orbit coupling, which narrows the ground state's gap by 0.10 eV.", "As the Fermi level rises through the gap, the defect's charge seems to go from +2 to 0, then −2. (+2/0) isn't settled: at a charge of +1, no state was found that holds its electron, but with a calculated band mass of 0.33 free-electron masses that would be bound too tightly for a hydrogen-like model. Whatever that state's energy, the charges +2 and 0 cross 0.42 eV above the valence-band top and 2.15 eV below the conduction-band bottom. The charge of 0 may not be stable at all, since the state at a charge of +1 may lie lower. (0/−2) lies 1.29 eV above the valence-band top and 1.28 eV below the conduction-band bottom. It takes more than one electron at once (negative U), and there the charge −1 lies 0.11 eV higher.", "Counting from the valence-band top, the study from r²SCAN's energies, in the same gap, has (+2/0) unsettled at 0.31 eV; (0/−1) unsettled at 0.84 eV; (−1/−2) at 1.47 eV. That study's energy at a charge of −1 isn't plain r²SCAN's, whose self-interaction tends to spread a carrier. The trapped hole's energy is taken from its orbital, as calculated in the same structure without that carrier.", "At a charge of −2, it has 4 Se at 2.47 Å, where Sn had 4 Se at 2.54 Å. At a charge of 0, it has 3 Se at 2.34 to 2.42 Å, where Sn had 4 Se at 2.54 Å (of which 1 Se is now 2.93 Å away), and lies 0.6 Å off the site, and one Se atom has moved 1.3 Å off its site, and two Se have formed a bond of 2.42 Å. At a charge of +2, it has 3 Se at 2.31 to 2.54 Å, where Sn had 4 Se at 2.54 Å (of which 1 Se is now 3.30 Å away), and lies 0.8 Å off the site, and one Se atom has moved 2.0 Å off its site, and two Se have formed a bond of 2.36 Å.", "With self-interaction taken out, the study in r²SCAN traps a hole 1.47 eV from the valence-band top, at a charge of −1. Methods can differ by half an eV or more on such a carrier, even on one structure.", "HSE06 often makes so wide a gap too narrow, by a few tenths of an eV or, in the widest, by over 2 eV, so levels may lie further from one edge or both than is given, and one just inside the true gap may be missed."]}, "run_times": {"this_property": ["Our DFT code, r²SCAN single point (16 atoms, 36 k-points): 26 s on 4 vCPUs (Intel Xeon).", "Our DFT code, HSE06 single point with band energies (16 atoms, 36 k-points, bands at 3 k-points): 4.6 min on 16 vCPUs (Intel Xeon).", "Our DFT code, r²SCAN single point with band energies (16 atoms, 54 k-points, bands at 4 k-points): 28 s on 4 vCPUs (Intel Xeon).", "Our DFT code, r²SCAN DFPT Γ-point phonons, permittivity and Born charges with their ground state (16 atoms, 36 k-points, further k-points of its own for the field's response): 2.0 min on 16 vCPUs (AMD EPYC).", "pydefect, finite-size charge corrections, 31 runs: 2 to 3 s each on 4 vCPUs, summing to 71 s.", "Its runs, timed or not, include those on the perfect crystal, and the semilocal search for the defect's structures."]}}